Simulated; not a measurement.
{"formula": "Lu2S3", "space_group": "R-3c", "property": "orbital make-up of the electronic states", "method": {"name": "r²SCAN, with Löwdin's projections of the states", "program": "our DFT code", "known_error": "In our tests on 61 crystals, our DFT code and VASP agreed within 0.05 eV on a centre and 1 point on a share nine times in ten, but another choice of orbitals often changes a share by 10 to 60% of itself, and typically moves a centre by 0.1 eV, or by 0.3 for an early metal's d and 0.7 for a metal's p."}, "notes": ["Our DFT code projects the states on free atoms' orbitals, made orthogonal by Löwdin's method, and our own script averages over energy, so counts and shares are approximate.", "A shell's centre is the mean energy of the middle 80% of its filled states, over all its element's atoms, and its marks are the means around their 10% and 90% points. Its count includes its share of the bonds, so a formally empty shell has one too.", "Energies are from the valence-band top, and states are counted down to −12 eV, or −17 for Lu 5d and S 3p. A shell may have gaps between its marks, so its centre is a mean and needn't be a level. Weight in a distant band can pull a mark far out, and the centre too.", "The shares of the highest filled and the lowest empty state are means over any states that are degenerate with them. Those within 0.3 eV can differ, since a flatter band nearby can outweigh that state.", "The rest of the states lies in shells that aren't named, such as most elements' outer s, or in no orbital, as between the atoms. Most metals' empty p shells aren't projected on, so their neighbours' counts and shares take in part of that weight.", "The d shell of Lu is wide enough to take in part of the neighbours' states, so its weight in the filled states can be too high.", "r²SCAN puts Lu's filled 4f levels too high, so their centre is too shallow, and their share of the highest filled states can be too high.", "These states are calculated without spin–orbit coupling, which would split Lu 4f.", "The remaining notes are on the crystal's structure and ground state.", "A real form can lie above another if it is made at high pressure or temperature. DFT can also misrank two forms, as r²SCAN puts rutile above anatase, and hcp Co above bcc.", "The gap in r²SCAN is typically 20 to 30% too narrow, by our tests."], "structure": {"cell": {"a": 6.715, "c": 18.195}, "sites": [["Lu", "12c", 0, 0, 0.1512], ["S", "18e", 0.3045, 0, 0.25]], "relaxed_in": "r²SCAN", "starting_structure": "a calculated one from the Materials Project"}, "values": {"filled_shells": {"Lu 5d": {"electrons_per_atom": 1.8, "centre_eV": null, "lower_mark_eV": null, "upper_mark_eV": -1.1}, "Lu 4f": {"electrons_per_atom": 14.0, "centre_eV": -3.79, "lower_mark_eV": -3.9, "upper_mark_eV": -3.7}, "S 3p": {"electrons_per_atom": 4.8, "centre_eV": -1.87, "lower_mark_eV": -3.6, "upper_mark_eV": -0.5}}, "shares_within_0.3_eV_of_the_valence_band_top_percent": {"S 3p": 90, "Lu 5d": 6, "Lu 4f": 2, "the rest": 2}, "shares_within_0.3_eV_of_the_conduction_band_bottom_percent": {"Lu 5d": 86, "S 3p": 6, "the rest": 8}, "shares_of_the_highest_filled_state_percent": {"S 3p": 93, "Lu 5d": 3, "Lu 4f": 3, "the rest": 2}, "shares_of_the_lowest_empty_state_percent": {"Lu 5d": 89, "S 3p": 3, "the rest": 7}}, "ground_state": {"method": "r²SCAN", "program": "our DFT code", "energy_above_hull_meV_per_atom": 16, "magnetic_order": "none"}, "notes_on_the_results": {"notes": ["Part of Lu 5d lies far down, among the s bands, which pull its lower mark down to −11.6 eV, and can pull its centre too, which comes out at −3.69 eV, so neither is given as a value.", "The remaining notes are on the crystal's structure and ground state.", "The crystal lies 16 meV per atom above another structure of this formula, one built by analogy with a form of Sc₂S₃, in space group Fddd."]}, "run_times": {"this_property": ["Our DFT code, r²SCAN single point with density of states (10 atoms, 5×5×5 k-mesh, 10×10×10 k-mesh for the density of states): 17 s on 16 vCPUs (AMD EPYC)."]}}